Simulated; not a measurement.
{"what": "Decomposition of Ir(cod)Cp in the gas", "formula": "IrC13H17", "abbreviations": {"cod": "1,5-cyclooctadiene, C8H12", "Cp": "cyclopentadienyl, C5H5"}, "about": "The first step by which one uncharged molecule falls into two, in the gas, which competes with atomic layer deposition. Routes of several steps, chains of radicals, reactions between molecules and those on surfaces weren't searched, and any of them can be far faster. The molecule is a precursor, a co-reactant or a possible by-product of a cycle that deposits a conductor, and may never have been made. Formulas show which atoms are joined, and no multiple bonds.", "method": {"program": "The DFT code, in Gaussian basis sets, with all electrons and scalar relativity (X2C), but for the values that are marked as in plane waves.", "search": "The learned potential OrbMol-v2 searched each species' shapes, conformers and spins. It also ranked the breaking of every bond outside a ring, and the usual eliminations, in which an atom or group moves through a ring of up to six to another that then leaves. It sought the saddles of up to six with low products. DFT followed the loss of each ligand from a metal, and what the potential found likeliest of the rest. Retro-ene steps, those that break two bonds of a ring, and most within one alkyl group weren't searched.", "structures": "The lowest few forms of each low spin, and the saddles, were relaxed in PBE0-D3(BJ), which also gave the harmonic vibrations. That used x2c-TZVPPall on C and H, and the energies' basis on other atoms.", "energies": "Single points on those structures, each with a search for lower electronic states, in x2c-TZVPPall (quadruple zeta from K on) with added diffuse functions, and with no counterpoise correction. Open shells are unrestricted, and so is a singlet where that lowers it. Each species has the spin that is lowest in ωB97M-V, which is the main method, and a saddle has the molecule's. ωB97M(2) is a double hybrid, which can fail badly for a partly filled d shell.", "CCSD(T)": "On restricted Hartree–Fock orbitals, in x2c-TZVPPall, plus MP2's change on going to x2c-QZVPPall with added diffuse functions. Hf to Hg instead have cc-pwCVTZ-PP and cc-pwCVQZ-PP, with core potentials. The valence is correlated, with any shells just under it. It isn't extrapolated to a complete basis.", "plane_waves": "Four functionals that are used on metals' surfaces are shown for comparison, and enter no rate. They are PAW single points on the same structures and spins, with 10 Å or more between periodic images, and cutoffs centred on 510 or 570 eV. RPBE has no dispersion, and optB88-vdW is close kin to rev-vdW-DF2, so their agreement shows little.", "thermal_terms": "An ideal gas of rigid rotors with unscaled harmonic vibrations, in one conformer. The entropy of modes under about 100 cm⁻¹ is damped by Grimme's formula. All the methods share these terms, and the spin–orbit shift.", "charges_and_bond_orders": "Intrinsic charges come from the DFT code's own form of intrinsic atomic orbitals, and bond orders are Wiberg–Mayer indices in similar orbitals.", "rates": "A channel with a saddle has transition-state theory's rate, with no tunnelling. One without is a rough ceiling, as no path was calculated: the equilibrium constant, times the rate at which its products would rejoin at every collision of hard spheres 5 Å across. That ceiling and kT/h cap every channel. A barrier to rejoining, a change of spin or the need to line up can make the real rate lower by powers of ten. Each is then slowed to 100 Pa of N2 by Lindemann and Hinshelwood's formula, with strong collisions and harmonic states. They're forward rates alone, and an error of 10 kJ/mol changes one 8-fold at 300 °C. The shared entropies' error can be tenfold too, and isn't in the spread."}, "check_against_measurements": "On 36 measured main-group bond enthalpies (nearly all to H, halogens or alkyls, and none of them to Ga or In), ωB97M-V is off by a mean of 10 kJ/mol (3.1%), and passes the marks that were set beforehand. On 30 measured transition metals' bond enthalpies (nearly all to F, Cl or methyl, and none of them to Zr or Hf), ωB97M-V is off by a mean of 18 kJ/mol (4.8%), and passes the marks that were set beforehand. On 25 measured binding enthalpies of neutral ligands (mostly CO on transition metals, and amines and ethers on group 13), ωB97M-V is off by a mean of 13 kJ/mol (12%), and misses the marks that were set beforehand. Those had too few cases like this molecule's fastest channel to check it. Against 5 measured rates of silanes' and aluminium alkyls' eliminations at high pressure, the rates were off by a mean factor of 18.1 in ωB97M-V, 19.8 in PBE0-D3(BJ) and 86.0 in r²SCAN-D4. As free-energy barriers, in ωB97M-V, 8 differences between them of over 0.2 eV (0.68 on average) were 29% off, and 100% had the right sign. So ωB97M-V missed our pass mark (tenfold, with differences under 50% off and 85% right in sign). No transition metal's rate was checked, nor the slowing at low pressure.", "searched": {"starts_of_the_molecule": 42, "channels_ranked_by_the_learned_potential": 8, "saddles_sought": 0, "saddles_that_it_found": 0}, "doubts": ["A cyclic diene can pass its hydrogens to the metal and on to another ligand, or lose them as H2, in several steps, which the total lacks."], "channels": [{"reaction": "Ir(cod)Cp → Ir(cyclo[CH2CH2CHCHCH2CHCHCH])Cp + H", "how": "a covalent bond breaks", "products_less_the_molecule": {"enthalpy_at_298_K_kJ_per_mol": {"ωB97M-V": 384.1, "PBE0-D3(BJ)": 367.8, "r²SCAN-D4": 359.4, "ωB97M(2)": 385.3}, "agreement": "They agree on its sign, and span 26 kJ/mol, or 7% of ωB97M-V's.", "the_same_in_plane_waves": {"rev-vdW-DF2": 371.4, "r²SCAN+rVV10": 359.5, "optB88-vdW": 367.6, "RPBE": 348.3}, "spin–orbit_shift_within_those_kJ_per_mol (self-consistent two-component PBE0's)": -0.5, "PBE0-D3(BJ)_entropy_at_298_K_and_1_bar_J_per_mol_K": 128}, "ceiling_on_the_forward_rate_at_300_°C": {"log10_per_s_in_100_Pa_of_N2": {"ωB97M-V": -17.6, "PBE0-D3(BJ)": -16.1, "r²SCAN-D4": -15.3, "ωB97M(2)": -17.7}, "in_ωB97M-V": {"at_high_pressure": {"log10_per_s": -17.6, "Arrhenius_energy_kJ_per_mol": 387, "log10_of_the_prefactor_per_s": 17.7}, "log10_of_the_share_of_10_Pa_of_this_reactant_that_this_step_alone_would_split_at_equilibrium": -12.1}}}, {"reaction": "Ir(cod)Cp → Ir(cod) + Cp", "how": "a ligand leaves the metal", "products_less_the_molecule": {"enthalpy_at_298_K_kJ_per_mol": {"ωB97M-V": 482.2, "PBE0-D3(BJ)": 468.4, "r²SCAN-D4": 451.7, "ωB97M(2)": 515.6, "CCSD(T)": 484.0}, "agreement": "They agree on its sign, and span 64 kJ/mol, or 13% of ωB97M-V's.", "the_same_in_plane_waves": {"rev-vdW-DF2": 442.2, "r²SCAN+rVV10": 455.0, "optB88-vdW": 427.2, "RPBE": 372.7}, "spin–orbit_shift_within_those_kJ_per_mol (self-consistent two-component PBE0's)": -5.3, "PBE0-D3(BJ)_entropy_at_298_K_and_1_bar_J_per_mol_K": 212}, "ceiling_on_the_forward_rate_at_300_°C": {"log10_per_s_in_100_Pa_of_N2": {"ωB97M-V": -23.1, "PBE0-D3(BJ)": -21.8, "r²SCAN-D4": -20.3, "ωB97M(2)": -26.1, "CCSD(T)": -23.2}, "in_ωB97M-V": {"at_high_pressure": {"log10_per_s": -23.1, "Arrhenius_energy_kJ_per_mol": 481, "log10_of_the_prefactor_per_s": 20.8}, "log10_of_the_share_of_10_Pa_of_this_reactant_that_this_step_alone_would_split_at_equilibrium": -14.4}}}, {"reaction": "Ir(cod)Cp → IrCp + cod", "how": "a ligand leaves the metal", "products_less_the_molecule": {"enthalpy_at_298_K_kJ_per_mol": {"ωB97M-V": 486.8, "PBE0-D3(BJ)": 501.3, "r²SCAN-D4": 494.7, "ωB97M(2)": 535.3, "CCSD(T)": 508.3}, "agreement": "They agree on its sign, and span 48 kJ/mol, or 10% of ωB97M-V's.", "the_same_in_plane_waves": {"rev-vdW-DF2": 496.0, "r²SCAN+rVV10": 501.0, "optB88-vdW": 479.1, "RPBE": 407.5}, "spin–orbit_shift_within_those_kJ_per_mol (self-consistent two-component PBE0's)": -12.9, "PBE0-D3(BJ)_entropy_at_298_K_and_1_bar_J_per_mol_K": 215}, "spin": "Reaching the products' lowest spins needs a change of spin, whose crossing wasn't calculated.", "ceiling_on_the_forward_rate_at_300_°C": {"log10_per_s_in_100_Pa_of_N2": {"ωB97M-V": -23.4, "PBE0-D3(BJ)": -24.8, "r²SCAN-D4": -24.2, "ωB97M(2)": -27.9, "CCSD(T)": -25.4}, "in_ωB97M-V": {"at_high_pressure": {"log10_per_s": -23.4, "Arrhenius_energy_kJ_per_mol": 485, "log10_of_the_prefactor_per_s": 20.7}, "log10_of_the_share_of_10_Pa_of_this_reactant_that_this_step_alone_would_split_at_equilibrium": -14.5}}}], "these_channels_together": {"conditions": "10 Pa of the vapour in 100 Pa of N2. In ωB97M-V at 300 °C the fastest is Ir(cod)Cp → Ir(cyclo[CH2CH2CHCHCH2CHCHCH])Cp + H, which has only a ceiling. It's for single molecules, with no oligomer counted.", "fastest_of_them_at_300_°C": "the same in every method", "log10_of_the_ceiling_on_the_forward_rate_per_s": {"100 °C": {"ωB97M-V": -36.4, "PBE0-D3(BJ)": -34.1, "r²SCAN-D4": -32.9, "ωB97M(2)": -36.6}, "200 °C": {"ωB97M-V": -25.0, "PBE0-D3(BJ)": -23.2, "r²SCAN-D4": -22.3, "ωB97M(2)": -25.1}, "300 °C": {"ωB97M-V": -17.6, "PBE0-D3(BJ)": -16.1, "r²SCAN-D4": -15.3, "ωB97M(2)": -17.7}, "400 °C": {"ωB97M-V": -12.3, "PBE0-D3(BJ)": -11.0, "r²SCAN-D4": -10.4, "ωB97M(2)": -12.4}}, "spread_across_methods_in_powers_of_ten": {"100 °C": 3.6, "200 °C": 2.9, "300 °C": 2.4, "400 °C": 2.0}, "°C_at_which_the_ceiling_on_the_forward_rate_reaches_0.01_per_s": {"ωB97M-V": 750, "PBE0-D3(BJ)": 705, "r²SCAN-D4": 685, "ωB97M(2)": 750}, "°C_at_which_Ir(cod)Cp → Ir(cyclo[CH2CH2CHCHCH2CHCHCH])Cp + H_alone_would_split_1%_of_10_Pa_of_its_reactant_at_equilibrium": {"ωB97M-V": "over 800", "PBE0-D3(BJ)": "over 800", "r²SCAN-D4": "over 800", "ωB97M(2)": "over 800"}}, "species": [{"species": "Ir(cod)Cp", "spin_in_ωB97M-V": "singlet", "spins_relaxed_in_DFT": ["singlet"], "in_PBE0-D3(BJ)": {"ligands": [{"ligand": "cod", "count": 1, "distances_Å": {"Ir–C": [2.092, 2.098, 2.099, 2.108]}, "summed_bond_order": 2.28, "intrinsic_charge_e": -0.45}, {"ligand": "Cp", "count": 1, "distances_Å": {"Ir–C": [2.186, 2.245, 2.245, 2.257, 2.266]}, "summed_bond_order": 1.24, "intrinsic_charge_e": -0.38}], "centre's_charge_e": {"intrinsic": 0.82, "Bader": 0.56}, "dipole_moment_D": 0.9, "highest_filled_level_eV": -5.67, "orbital_gap_eV": 5.48, "zero_point_energy_kJ_per_mol": 703.4, "entropy_at_298_K_J_per_mol_K": 456, "atoms_Å": "Ir 0.000 0.000 0.000; C -1.761 1.128 -0.035; H -1.878 1.704 0.881; C -2.080 -0.268 0.055; H -2.397 -0.618 1.034; C -2.678 -1.040 -1.110; H -3.266 -0.364 -1.735; H -3.384 -1.781 -0.730; C -1.588 -1.731 -1.926; H -1.888 -1.854 -2.975; H -1.433 -2.739 -1.532; C -0.271 -1.000 -1.825; H 0.590 -1.621 -2.068; C -0.120 0.404 -2.065; H 0.844 0.717 -2.455; C -1.284 1.283 -2.494; H -2.007 0.686 -3.055; H -0.925 2.044 -3.190; C -1.942 1.949 -1.289; H -3.005 2.154 -1.473; H -1.470 2.919 -1.115; C 0.561 0.182 2.105; H -0.149 0.421 2.882; C 0.938 -1.136 1.695; H 0.550 -2.063 2.084; C 1.911 -0.994 0.675; H 2.380 -1.799 0.132; C 2.177 0.396 0.489; H 2.878 0.813 -0.217; C 1.362 1.127 1.384; H 1.340 2.199 1.496"}}, {"species": "Ir(cod)", "spin_in_ωB97M-V": "doublet", "spins_relaxed_in_DFT": ["doublet"], "in_PBE0-D3(BJ)": {"ligands": [{"ligand": "cod", "count": 1, "distances_Å": {"Ir–C": [2.07, 2.071, 2.076, 2.076]}, "summed_bond_order": 2.64, "intrinsic_charge_e": -0.36}], "centre's_charge_e": {"intrinsic": 0.36, "Bader": 0.21}, "atoms_Å": "Ir 0.000 0.000 0.000; C 0.192 1.145 1.714; H -0.692 1.752 1.908; C 1.082 1.627 0.702; H 0.813 2.567 0.221; C 2.553 1.288 0.637; H 2.920 1.633 -0.332; H 3.117 1.847 1.394; C 2.853 -0.220 0.781; H 3.769 -0.450 0.233; H 3.060 -0.463 1.826; C 1.726 -1.107 0.283; H 1.967 -1.729 -0.580; C 0.689 -1.591 1.142; H 0.239 -2.546 0.874; C 0.561 -1.226 2.601; H -0.415 -1.584 2.938; H 1.306 -1.759 3.205; C 0.663 0.290 2.877; H 1.694 0.558 3.121; H 0.075 0.526 3.766"}}, {"species": "Cp", "spin_in_ωB97M-V": "doublet", "in_PBE0-D3(BJ)": {"bond_lengths_Å": {"C–H": [1.08], "C–C": [1.36, 1.37, 1.42, 1.44, 1.47]}, "atoms_Å": "C 0.000 0.000 0.000; H 0.212 0.166 -1.048; C 0.111 0.969 1.029; H 0.420 1.994 0.902; C -0.247 0.355 2.200; H -0.275 0.806 3.182; C -0.596 -1.044 1.906; H -0.916 -1.769 2.640; C -0.442 -1.245 0.572; H -0.614 -2.160 0.027"}}, {"species": "IrCp", "spin_in_ωB97M-V": "triplet", "spins_relaxed_in_DFT": ["singlet", "triplet", "quintet"], "other_low_spins'_electronic_energies_over_it_kJ_per_mol": {"broken-symmetry singlet": {"ωB97M-V": 25.7, "PBE0-D3(BJ)": 28.3, "r²SCAN-D4": 26.3, "ωB97M(2)": 25.9}}, "in_PBE0-D3(BJ)": {"ligands": [{"ligand": "Cp", "count": 1, "distances_Å": {"Ir–C": [2.087, 2.088, 2.264, 2.264, 2.332]}, "summed_bond_order": 2.13, "intrinsic_charge_e": -0.32}], "centre's_charge_e": {"intrinsic": 0.33, "Bader": 0.13}, "atoms_Å": "Ir 0.000 0.000 0.000; C 0.293 0.491 2.261; H 1.239 0.689 2.743; C -0.529 1.466 1.642; H -0.347 2.528 1.614; C -1.633 0.784 1.037; H -2.477 1.245 0.549; C -1.482 -0.635 1.327; H -2.196 -1.408 1.090; C -0.290 -0.792 2.101; H 0.103 -1.722 2.478"}}, {"species": "cod", "spin_in_ωB97M-V": "singlet", "in_PBE0-D3(BJ)": {"bond_lengths_Å": {"C–H": [1.09, 1.1], "C–C": [1.33, 1.5, 1.53]}, "atoms_Å": "C 0.000 0.000 0.000; H 0.542 -0.604 -0.724; C 0.739 0.800 0.763; H 1.810 0.787 0.573; C 0.301 1.754 1.836; H -0.476 1.320 2.462; H 1.148 1.934 2.502; C -0.153 3.109 1.292; H 0.690 3.571 0.765; H -0.362 3.780 2.135; C -1.325 3.129 0.363; H -1.431 4.064 -0.181; C -2.238 2.197 0.105; H -2.987 2.454 -0.639; C -2.364 0.813 0.674; H -3.401 0.489 0.560; H -2.170 0.803 1.745; C -1.480 -0.214 -0.034; H -1.699 -1.211 0.370; H -1.780 -0.263 -1.087"}}, {"species": "Ir(cyclo[CH2CH2CHCHCH2CHCHCH])Cp", "spin_in_ωB97M-V": "doublet", "spins_relaxed_in_DFT": ["doublet"], "in_PBE0-D3(BJ)": {"ligands": [{"ligand": "cyclo[CH2CH2CHCHCH2CHCHCH]", "count": 1, "distances_Å": {"Ir–C": [2.094, 2.1, 2.113, 2.176]}, "summed_bond_order": 2.16, "intrinsic_charge_e": -0.45}, {"ligand": "Cp", "count": 1, "distances_Å": {"Ir–C": [2.185, 2.225, 2.243, 2.257, 2.27]}, "summed_bond_order": 1.27, "intrinsic_charge_e": -0.36}], "centre's_charge_e": {"intrinsic": 0.81, "Bader": 0.56}, "atoms_Å": "Ir 0.000 0.000 0.000; C -0.891 1.937 -0.436; H -0.461 2.408 -1.316; C -0.851 2.715 0.763; H -0.413 3.705 0.732; C -1.036 2.023 2.070; H -2.081 2.005 2.402; H -0.493 2.562 2.850; C -0.486 0.604 1.966; H 0.348 0.410 2.635; C -1.268 -0.532 1.588; H -0.960 -1.481 2.023; C -2.736 -0.471 1.245; H -3.016 -1.444 0.832; H -3.344 -0.333 2.149; C -3.011 0.612 0.210; H -3.866 0.331 -0.409; H -3.285 1.554 0.690; C -1.796 0.837 -0.677; H -1.966 0.622 -1.728; C 2.235 -0.301 -0.101; H 2.941 0.225 0.521; C 1.556 -1.516 0.232; H 1.693 -2.084 1.139; C 0.744 -1.901 -0.886; H 0.149 -2.796 -0.965; C 0.872 -0.885 -1.868; H 0.374 -0.862 -2.824; C 1.796 0.093 -1.385; H 2.095 0.986 -1.910"}}, {"species": "H", "spin_in_ωB97M-V": "doublet"}], "relaxed_again_in_plane_waves": {"method": "From the same search, relaxed in rev-vdW-DF2 with the spin held, and with vibrations by finite differences. Its entropy is harmonic, at 1 bar, with softer modes raised to 50 cm⁻¹.", "species": [{"species": "Ir(cod)Cp", "in_rev-vdW-DF2": {"spin": "singlet", "entropy_at_298_K_J_per_mol_K": 461, "wavenumbers_cm⁻¹_(imaginary_as_negative)": "-15 98 122 164 169 248 266 286 308 318 336 395 417 489 506 531 568 579 606 681 693 765 774 778 797 808 810 813 826 833 866 869 872 887 904 957 969 977 990 993 994 1000 1035 1040 1060 1073 1097 1138 1153 1162 1186 1218 1226 1238 1279 1281 1307 1308 1324 1337 1340 1345 1390 1393 1409 1412 1428 1432 1442 1466 2888 2889 2939 2946 2949 2950 2972 2979 2987 2992 3007 3014 3127 3132 3143 3153 3159"}}]}, "run_times": ["search over shapes, conformers and spins, with the learned potential OrbMol-v2, 2 runs (30 to 31 atoms): 154 to 172 s each on 16 vCPUs (AMD EPYC, Intel Xeon).", "rev-vdW-DF2 relaxations and vibrations in plane waves, in the DFT code (31 atoms): 1,123 s on 16 vCPUs (AMD EPYC).", "single points in four functionals in plane waves, in the DFT code, 3 runs (30 to 31 atoms): 87 to 108 s each on 16 vCPUs (AMD EPYC).", "PBE0-D3(BJ) relaxations and vibrations, in the DFT code, 2 runs (30 to 31 atoms): 339 to 509 s each on 16 vCPUs (AMD EPYC).", "single points in four functionals, with PBE0's charges and bond orders, in the DFT code, 2 runs (30 to 31 atoms): 222 to 230 s each on 16 vCPUs (AMD EPYC).", "survey of the ways to fall apart, with the learned potential OrbMol-v2 (31 atoms): 94 s on 16 vCPUs (AMD EPYC).", "PBE0 single points without and with spin–orbit coupling, in the DFT code, 2 runs (30 to 31 atoms): 28 to 152 s each on 16 vCPUs (AMD EPYC).", "CCSD(T) in a triple-zeta basis, and MP2 in a quadruple-zeta one, in the DFT code, 2 runs (21 to 31 atoms): 114 s each on one H200.", "search over shapes, conformers and spins, with the learned potential OrbMol-v2, 4 runs (10 to 21 atoms): 21 to 55 s each on 4 vCPUs (AMD EPYC, Intel Xeon).", "PBE0-D3(BJ) relaxations and vibrations, in the DFT code, 3 runs (11 to 21 atoms): 38 to 949 s each on 8 vCPUs (AMD EPYC).", "single points in four functionals, with PBE0's charges and bond orders, in the DFT code, 4 runs (11 to 21 atoms): 87 to 388 s each on 8 vCPUs (AMD EPYC).", "PBE0 single points without and with spin–orbit coupling, in the DFT code, 2 runs (20 to 21 atoms): 6 to 111 s each on 8 vCPUs (AMD EPYC).", "single points in four functionals in plane waves, in the DFT code, 5 runs (1 to 21 atoms): 71 to 140 s each on 8 vCPUs (AMD EPYC).", "PBE0-D3(BJ) relaxations and vibrations, in the DFT code, 2 runs (1 to 10 atoms): 3 to 33 s each on 4 vCPUs (AMD EPYC).", "single points in four functionals, with PBE0's charges and bond orders, in the DFT code, 2 runs (1 to 10 atoms): 4 to 36 s each on 4 vCPUs (AMD EPYC).", "PBE0 single points without and with spin–orbit coupling, in the DFT code, 3 runs (1 to 11 atoms): 4 to 81 s each on 4 vCPUs (AMD EPYC).", "CCSD(T) in a triple-zeta basis, and MP2 in a quadruple-zeta one, in the DFT code (10 atoms): 84 s on 8 vCPUs (AMD EPYC).", "CCSD(T) in a triple-zeta basis, and MP2 in a quadruple-zeta one, in the DFT code, 2 runs (11 to 20 atoms): 229 to 926 s each on 16 vCPUs (AMD EPYC).", "CCSD(T), with no result as it ran out of memory: 35 s on one H200.", "CCSD(T), not tried on CPUs once it had given no value on a GPU: 2 s on 4 vCPUs (AMD EPYC).", "CCSD(T) in a triple-zeta basis, and MP2 in a quadruple-zeta one, in the DFT code (1 atoms): 2 s on 4 vCPUs (AMD EPYC)."]}